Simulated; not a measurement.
{"formula": "CuInSnSe4", "space_group": "I-4", "property": "Bader charges", "method": {"name": "r²SCAN+rVV10, with Bader's analysis of the density", "program": "our DFT code", "known_error": "In our tests on over 100 crystals, our DFT code's and VASP's mean charges of an element differed by 0.01 e in the median, and by about 0.3 e at most, in perchlorates, where our DFT code's match a calculation with all the electrons."}, "notes": ["A Bader charge is not an oxidation state: in a salt it's usually smaller, and in an alloy it also counts how the atoms share the space.", "Our own script averages the atoms' charges, and gives any maximum of the density on a bond between two like atoms of a non-metal or metalloid to those atoms.", "The values leave out spin–orbit coupling.", "The remaining notes are on the crystal's structure and ground state.", "r²SCAN+rVV10 puts Cu's and Ag's filled d levels too high, so such a compound's gap is typically 0.6 to 1.1 eV too narrow, and can close."], "structure": {"cell": {"a": 5.715, "c": 11.284}, "sites": [["Cu", "2a", 0, 0, 0], ["In", "2b", 0, 0, 0.5], ["Sn", "2c", 0, 0.5, 0.25], ["Se", "8g", 0.2154, 0.2548, 0.8693]], "relaxed_in": "r²SCAN+rVV10", "starting_structure": "a calculated one from the Materials Project"}, "values": {"mean_charges_e": {"Cu": 0.41, "In": 1.1, "Sn": 1.23, "Se": -0.68}, "mean_basin_volumes_Å3": {"Cu": 15.4, "In": 20.8, "Sn": 21.4, "Se": 31.7}}, "ground_state": {"method": "r²SCAN+rVV10", "program": "our DFT code", "energy_above_hull_meV_per_atom": 14, "magnetic_order": "none"}, "run_times": {"this_property": ["Our DFT code, r²SCAN+rVV10 single point with Bader charges (7 atoms, 200 k-points): 30 s on 4 vCPUs (AMD EPYC)."]}}